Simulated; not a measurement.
{"formula": "ErPtSn", "space_group": "P-62m", "property": "phonon-limited electrical resistivity", "method": {"name": "Harmonic phonons and their coupling to the electrons by linear response in r²SCAN, without spin–orbit coupling, and then the Boltzmann equation, whose result our own script scales to the converged plasma energy", "program": "our DFT code", "known_error": "In our tests it gave 0.35 to 1.6 times the measured resistivities of 37 compounds, and typically 0.85 times, but no crystal in those tests has 4f moments."}, "notes": ["The mesh of phonons stands for a supercell 12 Å wide. The electrons' smearing of 0.4 eV, with which the phonons were calculated, can hide a weak charge-density wave. For the sums over the Fermi surface, the phonons and their coupling were interpolated onto a much denser mesh.", "The resistivity that is given without an axis is the inverse of the conductivity's mean over directions, the mean free path is a mean too, and the plasma energy a root mean square.", "The 4f moments of Er, which would scatter the carriers too, are left out. Spin–orbit coupling is left out, which may matter with Pt.", "In our tests on 20 superconductors, λ in r²SCAN was typically 1.5 times the value inferred from experiment.", "The remaining notes are on the crystal's structure and ground state.", "Er is calculated as trivalent, with its 4f electrons held in the core, so their moment and levels are left out. Its PAW file is pslibrary's, regenerated with an added f projector that was set by agreement with VASP.", "The ground state's values with spin–orbit coupling are our DFT code's without it, plus the changes that VASP finds in r²SCAN, since our DFT code can't add it with our PAW files that hold 4f electrons in the core."], "caution": "Some of these results are doubtful; see the notes after them.", "structure": {"cell": {"a": 7.437, "c": 3.973}, "sites": [["Er", "3f", 0.4046, 0, 0], ["Pt", "1a", 0, 0, 0], ["Pt", "2d", "1/3", "2/3", 0.5], ["Sn", "3g", 0.74, 0, 0.5]], "relaxed_in": "r²SCAN", "starting_structure": "a calculated one from the Materials Project"}, "values": {"resistivity_300K_microohm_cm": 30, "resistivity_by_axis_300K_microohm_cm": {"a": 44, "c": 18}, "resistivity_rise_300K_percent_per_K": 0.34, "resistivity_77K_microohm_cm": 6.3, "resistivity_of_8nm_wire_along_best_of_three_axes_300K_microohm_cm": 28, "current_weighted_mean_free_path_300K_nm": 11, "drude_lifetime_300K_fs": 17, "electronic_thermal_conductivity_by_wiedemann_franz_300K_W_per_m_K": 24, "plasma_energy_eV": 3.1, "plasma_energy_by_axis_eV": {"a": 2.4, "c": 4.1}, "root_mean_square_fermi_speed_1e6_m_per_s": 0.51, "states_of_both_spins_at_fermi_level_per_eV_per_atom": 0.29, "electron_phonon_coupling_lambda": 0.22, "transport_electron_phonon_coupling": 0.25, "phonon_energy_below_which_half_of_the_transport_coupling_lies_meV": 9.8, "phonon_energy_below_which_half_of_the_resistivity_at_77K_lies_meV": 9.2}, "ground_state": {"method": "r²SCAN", "program": "our DFT code", "energy_above_hull_meV_per_atom": 0, "magnetic_order_without_4f_moments": "none"}, "notes_on_the_results": {"notes": ["In μΩ cm, the resistivity is 1207 times the transport coupling, λ_tr, over the square of the plasma energy in eV, times 0.98 for how fully 300 K excites the phonons, and times 0.94 for the rest: the current favours the states that scatter least, and the bands change within kT of the Fermi level. The rise with temperature and the value at 77 K are by Ziman's formula, which at 77 K lay 10 to 80% above the full Boltzmann equation in our tests.", "The wire is a square one along c, the best of three directions at right angles, whose walls scatter every electron diffusely. Wires in other directions may differ: in our two tests on cubic metals, they gave up to 7% more in NiAl, and about twice as much in ReO₃.", "The mean free path isn't scaled to the converged plasma energy, and its convergence with the mesh for the Fermi surface wasn't checked. With an eighth of the points on the mesh for the Fermi surface, the resistivity comes out within 1%, and the wire's differs by under 1%. The full mesh's density of states is within 3% of the converged one. The phonons' own mesh wasn't refined. At q = (0, 0, 0.5) and q = (0.5, 0, 0.5) in the reciprocal axes of the cell that is given, where a distortion would double the primitive cell, the phonons are merely interpolated, so an instability there could be missed.", "The remaining notes are on the crystal's structure and ground state.", "Learned potentials relaxed some other structures of this formula and put them higher, and DFT didn't calculate them, so one may still be lower."]}, "run_times": {"this_property": ["Our DFT code, r²SCAN single point, 2 runs (9 atoms): 7 s (54 k-points) and 21 s (637 k-points) on 4 vCPUs (AMD EPYC).", "Our DFT code, r²SCAN relaxation (9 atoms, 250 k-points, 3 steps): 16 s on 4 vCPUs (AMD EPYC).", "Our DFT code, r²SCAN DFPT electron–phonon coupling with its ground state, Boltzmann resistivity and Eliashberg equations (9 atoms, 324 k-points, 12-point q-mesh, 6,144-point fine k- and q-mesh): 12 min on 60 vCPUs (Intel Xeon).", "Together these used 12 vCPU-hours."]}}